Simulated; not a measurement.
{"formula": "MgV3O7", "space_group": "Pnma", "property": "magnetic ground state among collinear orders", "method": {"name": "r²SCAN+U (U = 1 eV on V)", "program": "dft", "known_error": "On oxides and halides with a U in our tests, it told rightly whether a magnet has a net moment or is an antiferromagnet in 158 of 184, missed measured ordered moments by 0.3 μB on average, and gave an order to 10 of 11 that really have none. Its competing phases and elements may have used one too. Put on one zero, their energies agreed within 0.13 meV per atom in nine of ten, but about one magnetic run in fifty ended in another state."}, "notes": ["The moments are spins alone, and a site's is that within a sphere whose radius is about 0.4 of its atom's shortest bond.", "A label such as V1 counts that element's sites, in the structure's order.", "A U can give moments to a compound with one d electron that really has none, as it does the metal SrVO₃, and VO₂, whose ions really pair."], "caution": "Some of these results are doubtful; see the notes after them.", "values": {"magnetic_order": "antiferromagnetic", "kind_of_order_is_decided_in_this_method": false, "net_moment_μB_per_formula_unit": 0.0, "site_moments_μB": {"V1": [0.7, -0.7], "V2": [0.72, -0.72], "O1": [0.09, -0.09], "O2": [0.09, -0.09]}, "list_of_orders": [{"order": "parallel spins", "energy_meV_per_magnetic_atom": 0}, {"order": "the ground state's order (spins opposed in half of the V1–V2 pairs at 2.98 Å, all of the V1–V1 pairs at 5.02 Å and none at 5.72 Å)", "energy_meV_per_magnetic_atom": 0.2}, {"order": "spins opposed in half of the V1–V2 pairs at 2.98 Å, none of the V1–V1 pairs at 5.02 Å and none at 5.72 Å", "energy_meV_per_magnetic_atom": 0.2}, {"order": "spins opposed in all of the V1–V2 pairs at 2.98 Å, all of the V1–V1 pairs at 5.02 Å and none at 5.72 Å", "energy_meV_per_magnetic_atom": 1.5}]}, "structure": {"cell": {"a": 9.985, "b": 10.062, "c": 5.241}, "sites": [["Mg", "4c", 0.0822, 0.25, 0.1583], ["V", "4c", 0.2869, 0.25, 0.7026], ["V", "8d", 0.1813, 0.5265, 0.7124], ["O", "4c", 0.4492, 0.25, 0.68], ["O", "8d", 0.0329, 0.5923, 0.7267], ["O", "8d", 0.2144, 0.121, 0.9522], ["O", "8d", 0.2158, 0.1188, 0.4698]], "relaxed_in": "r²SCAN+U (U = 1 eV on V)", "starting_structure": "a calculated one from the Alexandria database"}, "ground_state": {"method": "r²SCAN+U", "program": "dft", "energy_above_hull_meV_per_atom": 30}, "notes_on_the_results": {"notes": ["By their coarse meshes of k-points, the list's energies can be several meV off.", "The magnetic order is undecided, since the lowest states are too close to rank with confidence. One of them has a net moment of 2.0 μB per formula unit, and the values are for another. Spins are opposed in half of the V1–V2 pairs at 2.98 Å and in none of the V2–V2 pairs at 3.01 Å.", "This is the lowest state found from 55 collinear starts. The list's distances and energies, per V, are from rougher runs with fewer k-points, on the structure relaxed from parallel spins. With the two compared states relaxed and with the full k-points, this state lies 0.1 meV per V below parallel spins. In the rougher runs, an opposed order at +1.5 meV per V has a gap in r²SCAN+U that is 0.27 eV wider than parallel spins'. The list leaves out further states, from +0.2 up.", "The electrons with a U may settle in several states, and this is the lowest that a search found in this cell."]}}